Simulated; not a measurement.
{"formula": "TiRu3O8", "space_group": "Immm", "property": "core-level shift in X-ray photoemission", "of": {"line": "O 1s", "reference": "IrO₂, in space group 136"}, "method": {"name": "r²SCAN without spin–orbit coupling, with a core electron lifted to the Fermi level on one atom in a supercell of 48 atoms, and the valence electrons relaxed (ΔSCF). Our own script subtracts the reference crystal's result", "program": "VASP 6.6.1", "known_error": "Our only tests on magnets were ten lines of Fe, Co, Ni, NiO, Co₃Sn₂S₂, CuBi₂O₄ and VN (to which r²SCAN gives moments), of which divalent Cu's lay 1.5 eV below the measured one, and the others from 0.7 below to 0.4 above, while in ionic oxides without moments most lines were about 1 eV too high."}, "notes": ["The spins were started in the crystal's antiferromagnetic order. The reference, IrO₂, is calculated with no moments allowed, so any shift includes what the moments themselves do.", "The sites of O are numbered as the structure lists them, and a value without a site is the mean over its atoms.", "A positive shift is a higher binding energy than the reference's. The initial-state part is from the level's depth in the ground state, and the screening part is positive where the hole is screened less well than in the reference. Satellites, vibrations and surfaces are left out.", "The level's depth is from the crystal's own cell, and the screening part from two runs of the supercell with the same settings, with the hole and without. There the hole's atom is a species of its own, and the others may have softer PAW files.", "The reference was calculated at its measured structure.", "The remaining notes are on the crystal's structure and ground state.", "Without a U, r²SCAN can turn an insulating oxide or halide with moments into a metal.", "r²SCAN can give a metal moments that are too large, or that the real one lacks, and can choose the wrong order."], "caution": "Some of these results are doubtful; see the notes after them.", "values": {"binding_energy_from_the_fermi_level_eV": 529.27, "binding_energy_shift_eV": -0.73, "initial_state_part_eV": -0.86, "screening_part_eV": 0.13, "binding_energy_from_the_fermi_level_by_site_eV": {"O1": 529.08, "O2": 529.66, "O3": 529.16}, "binding_energy_shift_by_site_eV": {"O1": -0.92, "O2": -0.34, "O3": -0.84}, "initial_state_part_by_site_eV": {"O1": -1.03, "O2": -0.28, "O3": -1.07}, "screening_part_by_site_eV": {"O1": 0.12, "O2": -0.06, "O3": 0.23}, "counted_from": "the Fermi level", "reference_counted_from": "the Fermi level"}, "structure": {"cell": {"a": 5.901, "b": 6.562, "c": 6.548}, "sites": [["Ti", "2a", 0, 0, 0], ["Ru", "2b", 0, 0.5, 0.5], ["Ru", "4f", 0.2579, 0.5, 0], ["O", "4g", 0, 0.3082, 0], ["O", "4h", 0, 0.2101, 0.5], ["O", "8m", 0.2402, 0, 0.2002]], "relaxed_in": "r²SCAN", "starting_structure": "an ordered model of a disordered alloy, made by putting other elements into a structure from the Materials Project or the Crystallography Open Database and relaxing it with the learned potential PET-OMat"}, "ground_state": {"method": "r²SCAN", "program": "our DFT code", "energy_above_hull_meV_per_atom": 43, "magnetic_order": "antiferromagnetic", "kind_of_order_is_decided_in_this_method": false}, "notes_on_the_results": {"notes": ["A magnetic oxide or halide that has no gap here may be a false metal, whose orbitals can rearrange throughout the supercell once the hole lowers the symmetry, and so make the hole too cheap. A cell of 24 atoms gives the same cost within 0.1 eV, which shows no sign of such a rearrangement. It doesn't tell whether the real crystal has a gap.", "The remaining notes are on the crystal's structure and ground state.", "The magnetic order is undecided, since the lowest states are too close to rank with confidence.", "The ground state leaves out spin–orbit coupling, which is strong on Ru, and can change or remove the moments, and with them the order and any gap."]}, "run_times": {"this_property": ["VASP, r²SCAN ground state with its core levels, 2 runs: 61 s (6 atoms, 1,408 k-points) and 14 min (24 atoms, 360 k-points, spin-polarised) on 16 vCPUs (AMD EPYC).", "VASP, r²SCAN ΔSCF core-level binding energy from a ground state and a core-hole run, 7 runs: from 8.2 min (24 atoms, 96 k-points, spin-polarised) to 28 min (48 atoms, 4×4×4 k-mesh, spin-polarised) on 16 vCPUs, summing to 1.9 h.", "Together these used 35 vCPU-hours.", "Its runs, timed or not, include those on its reference."]}}